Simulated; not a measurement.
{"formula": "Mg3In", "space_group": "I4/mmm", "property": "orbital make-up of the electronic states", "method": {"name": "r²SCAN, with Löwdin's projections of the states", "program": "our DFT code", "known_error": "In our tests on 61 crystals, our DFT code and VASP agreed within 0.05 eV on a centre and 1 point on a share nine times in ten, but another choice of orbitals often changes a share by 10 to 60% of itself, and typically moves a centre by 0.1 eV, or by 0.3 for an early metal's d and 0.7 for a metal's p."}, "notes": ["Our DFT code projects the states on free atoms' orbitals, made orthogonal by Löwdin's method, and our own script averages over energy, so counts and shares are approximate.", "A shell's centre is the mean energy of the middle 80% of its filled states, over all its element's atoms, and its marks are the means around their 10% and 90% points. Its count includes its share of the bonds, so a formally empty shell has one too.", "Energies are from the Fermi level, and states are counted down to −17 eV. A shell may have gaps between its marks, so its centre is a mean and needn't be a level. Weight in a distant band can pull a mark far out, and the centre too.", "Densities of states are of both spins, and are converged to about 5%, except beside narrow peaks and in dips. Those at the Fermi level are averaged over about 0.1 eV, so beside a steep edge they take in its tail.", "These states are calculated without spin–orbit coupling, which would split In 5p."], "caution": "Some of these results are doubtful; see the notes after them.", "structure": {"cell": {"a": 4.47, "c": 8.958}, "sites": [["Mg", "2a", 0, 0, 0], ["Mg", "4d", 0, 0.5, 0.25], ["In", "2b", 0, 0, 0.5]], "relaxed_in": "r²SCAN", "starting_structure": "a calculated one from the Alexandria database"}, "values": {"filled_shells": {"In 5s": {"electrons_per_atom": 1.7, "centre_eV": -5.67, "lower_mark_eV": -7.6, "upper_mark_eV": -1.9}, "In 5p": {"electrons_per_atom": 3.6, "centre_eV": -2.63, "lower_mark_eV": -5.0, "upper_mark_eV": -0.6}}, "states_at_the_fermi_level_per_eV_per_atom": 0.37, "mean_states_per_eV_per_atom_in_ranges_from_the_fermi_level": {"−1.5 to 0 eV": 0.39, "−0.3 to 0 eV": 0.38, "0 to 0.3 eV": 0.38, "0 to 1.5 eV": 0.39}, "shares_at_the_fermi_level_percent": {"In 5p": 36, "In 5s": 4, "the rest": 59}, "states_at_the_fermi_level_per_eV_per_atom_of_its_element": {"In 5s": 0.062, "In 5p": 0.54}}, "ground_state": {"method": "r²SCAN", "program": "our DFT code", "energy_above_hull_meV_per_atom": 15, "magnetic_order": "none"}, "notes_on_the_results": {"notes": ["Within 1.5 eV of the Fermi level the density of states, per eV and atom and averaged over about 0.1 eV, is highest (0.43) at −1.00 eV. Within 1.5 eV of the Fermi level it is lowest (0.31) at the lower end of that range.", "The rest of the states lies in shells that aren't named, such as most elements' outer s, or in no orbital, as between the atoms. At the Fermi level it is so large that the named shells are a poor description. Most metals' empty p shells aren't projected on, so their neighbours' counts and shares take in part of that weight.", "The remaining notes are on the crystal's structure and ground state.", "The crystal lies 15 meV per atom above another structure of this formula, one from the Materials Project in space group R-3m."]}, "run_times": {"this_property": ["Our DFT code, r²SCAN single point with density of states (4 atoms, 9×9×9 k-mesh, 16×16×16 k-mesh for the density of states): 30 s on 4 vCPUs (Intel Xeon)."]}}